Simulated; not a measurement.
{"formula": "MgZnO2", "space_group": "Pna2_1", "property": "core-level binding energy in X-ray photoemission", "of": {"line": "Mg 2p3/2"}, "method": {"name": "HSE06 without the valence electrons' spin–orbit coupling, with a core electron taken out of one atom in a supercell of 64 atoms, and the valence electrons relaxed (ΔSCF)", "program": "dft", "known_error": "In our tests without moments, this calculation in HSE06 missed 25 measured lines of B to Ti by 0.45 eV on average, mostly on the low side."}, "notes": ["The hole leaves the supercell charged. The DFT code adds 0.67 eV for its periodic images, with the electrons' permittivity of 3.3 to 3.4 that it gives in r²SCAN.", "Counted from the valence band's top, an energy tells as much of that top as of the atom's charge, and a spectrum that is counted from the Fermi level would lie higher.", "The energies are the calculation's own, with no measured line to set their scale. In the supercell, the DFT code's search for a lower state of the electrons was off. Satellites, vibrations and surfaces are left out.", "The remaining notes are on the crystal's structure and ground state.", "The gap in r²SCAN is typically 20 to 30% too narrow, by our tests."], "structure": {"cell": {"a": 5.644, "b": 6.494, "c": 5.154}, "sites": [["Mg", "4a", 0.0863, 0.1249, 0], ["Zn", "4a", 0.0825, 0.6251, -0.0002], ["O", "4a", 0.083, 0.1232, 0.6164], ["O", "4a", 0.0825, 0.6267, 0.6142]], "relaxed_in": "r²SCAN", "starting_structure": "a calculated one from the Alexandria database"}, "values": {"binding_energy_from_the_valence_band_top_eV": 46.73, "counted_from": "the valence band's top"}, "ground_state": {"method": "r²SCAN", "program": "dft", "energy_above_hull_meV_per_atom": 52, "magnetic_order": "none"}, "notes_on_the_results": {"notes": ["The same calculation in plain r²SCAN gives 48.90 eV. Part of that difference is the core's own, and alike in all of the element's crystals."]}, "run_times": {"this_property": ["HSE06 single point (16 atoms, 32 k-points): 27 s on 16 vCPUs (AMD EPYC).", "r²SCAN DFPT permittivity and Born charges with their ground state (16 atoms, 96 k-points, further k-points of its own for the field's response): 23 s on 16 vCPUs (AMD EPYC).", "pydefect, image-charge correction: 2 s on 4 vCPUs (AMD EPYC).", "HSE06 ΔSCF core-level binding energy from a ground state and a spin-polarised core-hole run (64 atoms, 8 k-points): 44 min on 16 vCPUs (AMD EPYC).", "r²SCAN single point (16 atoms, 32 k-points): 8 s on 4 vCPUs (AMD EPYC).", "r²SCAN ΔSCF core-level binding energy from a ground state and a spin-polarised core-hole run (64 atoms, 8 k-points): 72 s on 16 vCPUs (AMD EPYC).", "Together these used 12 vCPU-hours."]}}